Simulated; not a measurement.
{"formula": "AgHg2PdF8", "space_group": "P2/m", "property": "effective masses", "method": {"name": "r²SCAN without spin–orbit coupling or phonons, as the bare bands' conductivity masses, averaged over each edge's carriers at 300 K", "program": "The DFT code and BoltzTraP2 26.3.1"}, "notes": ["A carrier's mass is the harmonic mean over directions.", "The distance to the next band is the least at one k-point, among the states within 0.1 eV of the edge.", "Spin–orbit coupling on its heavy atoms can change the masses markedly.", "The moments are held in their order, which a real crystal may have lost at 300 K. Another order, even of nearly the same energy, can halve or double a heavy mass.", "The remaining notes are on the crystal's structure and ground state.", "r²SCAN can choose the wrong magnetic order, or give one to a crystal that really has none."], "caution": "Some of these results are doubtful; see the notes after them.", "values": {"electron_mass_mₑ": 4.2, "electron_masses_by_direction_mₑ": {"along b": 1.7, "along c": 9.8, "along a": 45}, "electron_density_of_states_mass_mₑ": 4.7, "effective_density_of_conduction_states_at_300_K_per_cm3": 2.6e+20, "distance_to_the_next_conduction_band_of_its_spin_eV": 0.15, "hole_mass_mₑ": 4.2, "hole_masses_by_direction_mₑ": {"at 13° from [101]": 1.6, "at 9° from [10−1]": 19, "along b": 23}, "hole_density_of_states_mass_mₑ": 6.5, "effective_density_of_valence_states_at_300_K_per_cm3": 4.2e+20, "distance_to_the_next_valence_band_of_its_spin_eV": 0.05}, "structure": {"cell": {"a": 4.886, "b": 7.167, "c": 5.236, "beta": 90.73}, "sites": [["Ag", "1a", 0, 0, 0], ["Hg", "2l", 0.5, 0.2513, 0.5], ["Pd", "1b", 0, 0.5, 0], ["F", "2m", 0.3826, 0, 0.2632], ["F", "2n", 0.3602, 0.5, 0.2558], ["F", "4o", 0.1219, 0.2948, 0.778]], "relaxed_in": "r²SCAN", "starting_structure": "a calculated one from the Alexandria database"}, "ground_state": {"method": "r²SCAN", "program": "dft", "energy_above_hull_meV_per_atom": 51, "magnetic_order": "antiferromagnetic"}, "notes_on_the_results": {"notes": ["The gap of these bands, 0.58 eV, is well under HSE06's, 1.89, so their edges may be other states than the real ones, or have other shapes.", "The magnetic cell is twice as large as the crystal's primitive cell. That folds the bands, so the next band can be the same one, brought from another wavevector.", "The remaining notes are on the crystal's structure and ground state.", "The crystal's relaxation moved far from the starting structure.", "Without a U, the gap in r²SCAN of a compound with moments on an open d shell can be several times too narrow."], "on_the_method": {"known_error": "We have no test on magnets or on bands as narrow as its electrons' and holes', whose masses depend strongly on the functional, and whose real carriers often hop as small polarons."}}, "run_times": {"this_property": ["r²SCAN single point with band energies, 5 runs (24 atoms, 108 k-points, spin-polarised): from 29 s (bands at 48 k-points) to 3.3 min (bands at 290 k-points) on 16 vCPUs (Intel Xeon), summing to 11 min.", "BoltzTraP2, band interpolation and Boltzmann transport (24 atoms, 8 bands, 563 irreducible k-points): 4 s on 4 vCPUs (AMD EPYC).", "Together these used 3.1 vCPU-hours."]}}